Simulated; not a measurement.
{"series": "A molecule breaks one of a surface atom's bonds (the proton's relay: none; the surface: Si(100)-(2×1), with one H on each dimer atom; the site: 1; the bond: to *Si (a back bond); the atom's end groups: H; the atom's bonds to the solid: 3; the dopant: As)", "what_changes": "the etchant", "about": "These values are gathered from the members' own records, and the series may have further members that aren't given here. A pair of members is compared in the methods that have both. The methods disagree on it if two put it in opposite orders, each by more than any stated margin, and it's otherwise too close to tell if one is within that margin. Signs are counted likewise. A percentage is null where the mean size is within the margin. Agreement between methods doesn't show that they're right.", "quantities": [{"quantity": "the reaction energy, in eV", "methods_and_checks": ["Plane-wave PAW DFT on slabs in VASP 6.6.1, with no zero-point terms. A learned potential proposed the structures, r²SCAN+rVV10 converged them, and any other method is a single point on those. Where 17 saddles from the same search were set against experiments, mostly for small molecules on silicon and metals, r²SCAN+rVV10's energy from the gas was off by 0.38 eV on average (70% of their mean size), and too low in 16. Against seven measured activation energies of eliminations from silanes, halodisilanes and germanes in the gas, r²SCAN+rVV10 with zero-point terms was off by 0.18 eV on average (8%), and missed our mark on the changes between like reactions (0.28 eV off, or about 100% of their mean size). On those molecules ωB97M-V (7%) and CCSD(T) (5%) met our marks. The highest step of one atom's removal didn't predict the measured activation energies of eight whole etches of Si and SiO₂, and missed our mark. Three of those, all by halogens or their atoms, had a stage for which no path to a stable product was found, and the other five were off by 0.8 eV on average (about 80%). These checks, and any counts of repeated searches, are from calculations in our DFT code, another code. The quickest 26 of 28 steps that were searched afresh in both codes had the same sort of outcome, though in one a search found only a part of the path. Their r²SCAN+rVV10 barriers and other energies differed by a mean 0.018 eV (under 2%), and by at most 0.05 eV but for two reaction energies (0.13 and 0.28 eV), whose searches probably found different products. The other 2 weren't compared. RPBE has no dispersion term, so can put a state that dispersion binds, as it does a large adsorbed molecule, far too high. The methods' agreement is therefore also counted without it."], "members": [{"member": "F₂", "note": "Its own record lists a doubt. A search for the etchant's first reaction there has a record of its own. It's to the lowest product found. The first search's product gives -6.84 eV in r²SCAN+rVV10.", "r²SCAN+rVV10": -6.92, "HSE06-D3(BJ)": -6.66, "rev-vdW-DF2": -6.56, "RPBE": -5.95}, {"member": "HCl", "note": "Its path reached no stable product."}, {"member": "H₂O₂", "note": "Its own record lists a doubt. A search for the etchant's first reaction there has a record of its own.", "r²SCAN+rVV10": -4.21, "HSE06-D3(BJ)": -3.95, "rev-vdW-DF2": -3.95, "RPBE": -3.16}], "agreement": {"margin": 0.03, "all methods but RPBE": {"on_each_member's_sign": {"agree": 2, "disagree": 0}, "on_each_pair's_order": {"agree": 1, "disagree": 0}}, "all methods": {"on_each_member's_sign": {"agree": 2, "disagree": 0}, "on_each_pair's_order": {"agree": 1, "disagree": 0}}, "HSE06-D3(BJ) against r²SCAN+rVV10": {"on_each_member's_sign": {"agree": 2, "disagree": 0}, "on_each_pair's_order": {"agree": 1, "disagree": 0}, "mean_difference": 0.26, "mean_absolute_difference_as_percent_of_the_mean_size": 4.7, "mean_absolute_difference_in_changes_between_members_as_percent_of_their_mean_size": 0.0}, "rev-vdW-DF2 against r²SCAN+rVV10": {"on_each_member's_sign": {"agree": 2, "disagree": 0}, "on_each_pair's_order": {"agree": 1, "disagree": 0}, "mean_difference": 0.31, "mean_absolute_difference_as_percent_of_the_mean_size": 5.6, "mean_absolute_difference_in_changes_between_members_as_percent_of_their_mean_size": 3.7}, "RPBE against r²SCAN+rVV10": {"on_each_member's_sign": {"agree": 2, "disagree": 0}, "on_each_pair's_order": {"agree": 1, "disagree": 0}, "mean_difference": 1.01, "mean_absolute_difference_as_percent_of_the_mean_size": 18.1, "mean_absolute_difference_in_changes_between_members_as_percent_of_their_mean_size": 3.0}}}]}